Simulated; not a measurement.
{"formula": "AgCu3O4", "space_group": "P4_2/m", "property": "refractive index and optical absorption", "method": {"name": "r²SCAN by independent particles, moved to HSE06's gap, without excitons, local fields, phonons or spin–orbit coupling", "program": "dft", "known_error": "We have no test on magnets, and in our tests on 54 other crystals with direct gaps over 1.2 eV, it missed the refractive index measured below the gap by 3% on average."}, "notes": ["HSE06 can hold up moments and open a false gap in a compound of more than divalent copper that is really a metal.", "The onsets share the error of HSE06's gap. In our tests on nine magnetic oxides of copper, HSE06's gap was always wider than the measured one, by 1.4 eV on average.", "The remaining notes are on the crystal's structure and ground state.", "r²SCAN binds monovalent Cu in oxides too weakly against divalent Cu and the metal, by about 0.1 eV for each Cu atom in our test against measurement. So it makes Cu₂O unstable against CuO and Cu, though the real one is stable.", "r²SCAN can choose the wrong magnetic order, or give one to a crystal that really has none."], "caution": "Some of these results are doubtful; see the notes after them.", "values": {"refractive_index_at_long_wavelengths": 3.19, "electronic_permittivity": 10.2, "refractive_index_at_589_nm": 3.24, "refractive_index_at_589_nm_by_polarisation": {"across c": 3.36, "along c": 3.02}, "birefringence_at_long_wavelengths": 0.195, "birefringence_at_589_nm": 0.345, "abbe_number": null, "onset_of_direct_absorption_at_1_per_μm_eV": 1.7, "onset_above_band_gap_eV": 0.35, "onset_of_direct_absorption_at_10_per_μm_eV": 1.75, "direct_absorption_at_589_nm_per_μm": 39, "efficiency_of_an_ideal_solar_cell_0.5_μm_thick_by_direct_absorption_percent": 21.5}, "structure": {"cell": {"a": 5.78, "c": 5.369}, "sites": [["Ag", "2e", 0, 0, 0.25], ["Cu", "2c", 0, 0.5, 0], ["Cu", "4j", 0.4323, 0.2687, 0], ["O", "8k", 0.1904, 0.3613, 0.2334]], "relaxed_in": "r²SCAN", "starting_structure": "a calculated one, made by putting other elements into a structure from the Materials Project or the Crystallography Open Database and relaxing it with the learned potential PET-OMat"}, "ground_state": {"method": "r²SCAN", "program": "dft", "energy_above_hull_meV_per_atom": 35, "magnetic_order": "antiferromagnetic"}, "notes_on_the_results": {"notes": ["Every transition is moved up by 1.23 eV, which makes the least direct gap 1.70 eV, as in HSE06. The band gap in HSE06 is 1.35 eV, and without phonons nothing is absorbed between the two.", "The transition across r²SCAN's least direct gap is weak: its Kane energy 2|p|²/m is 0.13 eV, as a mean over polarisations (0.19 across c and 0.00 along c). That is summed over the 2 transitions within about 0.03 eV of the lowest. No transition at that point up to 3.0 eV higher has a mean Kane energy of 1 eV. But absorption is strong just above that gap, so the transition across the least direct gap doesn't describe the edge.", "The polarisations' onsets lie close together: their spread, from where one reaches 1 per μm to where all do, is 0.01 eV.", "Up to 9 eV, the mean ε₂, smoothed, has 6 peaks, of which the lowest in energy and the most prominent are 17 at 1.9 eV, 11 at 2.6 eV, 7.7 at 3.7 eV and 5.9 at 5.6 eV.", "Light of 589 nm lies above the direct gap, so the index there is the real part of a complex one, which we haven't tested and which can change fast with the wavelength. The mean index doesn't rise from 656 nm to 486, where it is 4.63 and 3.34, so it has no Abbe number.", "Sunlight (AM1.5G) offers 34.6 mA/cm² above the band gap of 1.35 eV, of which a film 500 nm thick on a mirror, with no reflection at its front, absorbs 22.4 by direct transitions. With only the radiative loss of a perfect absorber with that gap, a film's efficiency would be 21.5%. With so indirect a gap a real film also absorbs with a phonon's help, as silicon does, and could be far more efficient. That is as uncertain as the absorption near the edge.", "The shift exceeds the gap that it corrects, so the strength of the absorption near the edge is uncertain. Where that absorption is strong, the index is uncertain too, even at long wavelengths. In a magnet one shift for all transitions is crude, and those within an ion's own shell, which colour many such crystals, are missing.", "The remaining notes are on the crystal's structure and ground state.", "Against the structure on which the magnetic orders were first compared, the lowest one's relaxation shifts atoms by up to 0.09 Å.", "Without a U, the gap in r²SCAN of a compound with moments on an open d shell can be several times too narrow."]}, "run_times": {"this_property": ["HSE06 single point with band energies (32 atoms, 24 k-points, bands at 7 k-points, spin-polarised): 1.8 min on 32 vCPUs (AMD EPYC).", "r²SCAN single point with independent-particle optics, 2 runs (32 atoms, 288 k-points, spin-polarised): 2.2 min (1 k-point for the optics, 36 empty bands) and 1.9 h (84 empty bands) on 16 vCPUs (AMD EPYC).", "Together these used 31 vCPU-hours."]}}